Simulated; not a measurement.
{"formula": "Na2U2O5F2", "space_group": "I4/mmm", "property": "electric field gradients and quadrupole couplings", "method": {"name": "r²SCAN+U (U = 1 eV on uranium)", "program": "dft", "known_error": "In our tests on 74 crystals, none a known magnet or with a U, 83 quadrupole couplings lay typically 10% from the measured ones, but small ones can be far off, and in four salts with nearly degenerate d orbitals Fe's Mössbauer splittings were mostly 1.6 to 3 times too large."}, "notes": ["The gradients are for atoms at rest. Vzz is the tensor's principal value of largest size. A coupling is the size of eQVzz/h, for the isotope's tabulated quadrupole moment Q (Stone, IAEA, INDC(NDS)-0833, 2021). A site's number counts its element's sites in the structure's order.", "Spin–orbit coupling is left out, which can move the gradients at and beside U. In our tests it moved some heavy elements' by next to nothing, and Bi's in Bi₂Se₃ by over half.", "The gradients are those of the magnetic state, whose order, uneven filling of the orbitals or slight distortion can give a site a gradient or an asymmetry that the structure's symmetry forbids. Where it makes a site's atoms differ, the largest is given. An NQR line leaves out the hyperfine field of that order, which would split it.", "The remaining notes are on the crystal's structure and ground state.", "The ground state's moments on uranium are the spins alone, without the orbital moments that spin–orbit coupling brings. The real moments on uranium, and their order, may be quite different, or they may vanish.", "In our tests on UO₂, CeO₂ and CeF₃, the gap in r²SCAN+U was about 1 to 3 eV too narrow (against the measured gaps in Chen and Kaltsoyannis, J. Phys. Chem. C 126, 11426, 2022; Lukens et al., Chemical Science, 2023; and Itoh et al., Journal of Luminescence, 2009).", "With spin–orbit coupling a gap in r²SCAN+U is usually too narrow, so it needn't be nearer the real one than the gap without.", "r²SCAN+U can choose the wrong magnetic order, or give one to a crystal that really has none."], "caution": "The crystal's structure or ground state is in some doubt; see the notes after the results.", "structure": {"cell": {"a": 4.231, "c": 20.581}, "sites": [["Na", "4e", 0, 0, 0.3163], ["U", "4e", 0, 0, 0.1017], ["O", "2a", 0, 0, 0], ["O", "8g", 0, 0.5, 0.1159], ["F", "4e", 0, 0, 0.2104]], "relaxed_in": "r²SCAN+U (U = 1 eV on uranium)", "starting_structure": "a calculated one from the Alexandria database"}, "values": {"sites": {"Na": {"Vzz_1e21_V_per_m2": -1.21, "asymmetry": 0.0, "Vzz_axis": "along c (towards a neighbouring F)", "isotope": "23Na", "quadrupole_coupling_size_MHz": 3.03, "highest_NQR_line_MHz": 1.52}, "U": {"Vzz_1e21_V_per_m2": null}, "O1": {"Vzz_1e21_V_per_m2": 1.35, "asymmetry": 0.0, "isotope": "17O", "quadrupole_coupling_size_MHz": 0.833, "highest_NQR_line_MHz": 0.25}, "O2": {"Vzz_1e21_V_per_m2": 1.45, "asymmetry": 0.16, "isotope": "17O", "quadrupole_coupling_size_MHz": 0.898, "highest_NQR_line_MHz": 0.268}, "F": {"Vzz_1e21_V_per_m2": 3.65, "asymmetry": 0.0}}}, "ground_state": {"method": "r²SCAN+U", "program": "dft", "energy_above_hull_meV_per_atom": 64, "magnetic_order": "antiferromagnetic"}, "notes_on_the_results": {"notes": ["In 10²¹ V/m², Vzz comes out as +5.9 (asymmetry 0.00) at U. That isn't given as a value, since the f shell may be partly filled, and this calculation can't be relied on for which of its orbitals are filled.", "The remaining notes are on the crystal's structure and ground state.", "The electrons with a U may settle in several states, and this is the lowest that a search found in this cell."]}, "run_times": {"this_property": ["r²SCAN+U single point with electric field gradients (22 atoms, 100 k-points, spin-polarised): 70 s on 16 vCPUs (Intel Xeon)."]}}